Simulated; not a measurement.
{"formula": "BaPd2P4", "space_group": "I4/mmm", "property": "surface energy and work function", "of": {"face": "(1 1 0)", "termination": "half a plane of Ba, with 2 P at 1.10 Å beneath it as cut"}, "method": {"name": "r²SCAN on a slab", "program": "dft", "known_error": "In our r²SCAN tests, work functions were 0.2 eV too low on average and up to 0.7 (37 faces of 16 crystals), and five elements' mean surface energies within 21% of measurement; compounds' are untested."}, "notes": ["The surface stress is rough: in our test on one face of a metal, it went from 0.8 to 1.9 N/m with the mesh and the thickness.", "The cut leaves half of one plane on each side, and a face that ends in a whole plane can have very different values.", "The slab is bare and stoichiometric. A learned potential (PET-OMat) chose its cut and starting positions, from which r²SCAN relaxed it. A reconstruction may have been missed, and no other thickness was tried."], "structure": {"cell": {"a": 6.845, "c": 5.962}, "sites": [["Ba", "2a", 0, 0, 0], ["Pd", "4d", 0, 0.5, 0.25], ["P", "8j", 0.2732, 0.5, 0]], "relaxed_in": "r²SCAN", "starting_structure": "a calculated one from the Materials Project", "slab": {"atoms": 42, "thickness_A": 14.5, "surface_cell": {"a": 5.68, "b": 10.17, "gamma": 93.2}}}, "values": {"surface_energy_J_per_m2": 0.63, "work_function_eV": 3.01, "tensile_surface_stress_averaged_over_directions_N_per_m": -0.8, "outer_atoms_move_out_from_slab_middle_A": {"Ba": -0.54}}, "ground_state": {"method": "r²SCAN", "program": "dft", "energy_above_hull_meV_per_atom": 21, "magnetic_order": "none"}, "notes_on_the_results": {"notes": ["The cut breaks 13.9 Ba–P (3.36 Å) and 6.9 P–P (2.20 Å) bonds per nm², besides 13.9 Ba–P (3.90 Å) contacts, for the two new faces together.", "Another cut of this face gives 0.72 J/m², as the mean of its two sides."]}, "run_times": {"this_property": ["The learned potential PET-OMat, first guess at the structure, which DFT may not use (7 atoms): 13 s on 4 vCPUs (Intel Xeon).", "The learned potential PET-OMat, screening and relaxations of candidate slabs, 3 runs (at most 112 atoms): from 42 s (1 face) to 4.3 min (12 faces) on 16 vCPUs (Intel Xeon), summing to 6.0 min.", "r²SCAN relaxation in a fixed cell, 4 runs (cell with vacuum): from 29 s (21 atoms, 49 k-points, 5 steps) to 87 s (42 atoms, 28 k-points, 8 steps) on 16 vCPUs (AMD EPYC), summing to 3.8 min.", "r²SCAN single point, 5 runs: from 23 s (21 atoms, 100 k-points, cell with vacuum) to 87 s (42 atoms, 60 k-points, cell with vacuum) on 16 vCPUs, summing to 4.3 min.", "r²SCAN single point, 2 runs (7 atoms): 30 s (1,400 k-points) and 66 s (1,440 k-points) on 4 vCPUs.", "r²SCAN single point (42 atoms, 48 k-points, cell with vacuum): 5 s on one H100 GPU.", "Together these used 3.9 vCPU-hours and 5 s of an H100.", "These runs were for 4 cuts of its faces together."]}}